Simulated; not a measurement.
{"formula": "USb", "space_group": "R-3m", "property": "plasma frequency and Fermi velocity", "method": {"name": "r²SCAN+rVV10", "program": "The DFT code and BoltzTraP2 26.3.1", "known_error": "In our tests on 28 metals, its plasma frequencies missed the measured ones by 13% in the median and were mostly too high, most of all in the magnets Fe and FeSn, at 1.7 and 2.6 times the measured."}, "notes": ["BoltzTraP2 interpolated the bands from 344 irreducible k-points. The sums over the Fermi surface are at 300 K, without spin–orbit coupling. The plasma frequency is Drude's, unscreened. All electrons are taken to have one mean free path λ, which isn't calculated. Correlations that make electrons heavier are left out.", "In reality an actinide's 5f bands are much changed by spin–orbit coupling and by correlation, which are left out, so these figures are only a rough guide wherever those bands reach the Fermi level.", "These are the figures of the magnetic order that is given, and can change much with that order.", "The remaining notes are on the crystal's structure and ground state.", "A partly filled 5f shell has several states in r²SCAN, and a calculation can end in one that is up to 0.1 eV per atom above the lowest, with another gap and another ranking of the magnetic orders. In our tests, r²SCAN's volumes for metals with moments on uranium ran from 4% too small to 7% too large. An order of the 5f electrons can distort a crystal far more here than it really does: in our tests it strained a cubic one by 3.5%.", "DFT can miss strong correlation in the 5f bands of uranium, so the real states at the Fermi level may be quite different.", "r²SCAN+rVV10 can give a metal moments that are too large, or that the real one lacks, and can choose the wrong order."], "caution": "The crystal's structure or ground state is in some doubt; see the notes after the results.", "values": {"plasma_frequency_eV": 2.21, "rms_fermi_velocity_1e5_m_per_s": 4.52, "resistivity_times_mean_free_path_1e-16_ohm_m2": 48.5, "lowest_plasma_frequency_eV": 1.97, "highest_plasma_frequency_eV": 2.32, "resistivity_times_mean_free_path_along_best_axis_1e-16_ohm_m2": 44.3, "resistivity_times_mean_free_path_along_worst_axis_1e-16_ohm_m2": 60.0, "spin_polarisation_of_current_percent": -12}, "structure": {"cell": {"a": 4.339, "c": 11.396}, "sites": [["U", "3a", 0, 0, 0], ["Sb", "3b", 0, 0, 0.5]], "relaxed_in": "r²SCAN+rVV10", "starting_structure": "a measured one from the Crystallography Open Database"}, "ground_state": {"method": "r²SCAN+rVV10", "program": "dft", "energy_above_hull_meV_per_atom": 0, "magnetic_order": "ferromagnetic", "kind_of_order_is_decided_in_this_method": false}, "notes_on_the_results": {"notes": ["The plasma frequency is 2.32 eV in the ab plane and 1.97 along c, with a root mean square of 2.21.", "The resistivity times λ is 44.3 × 10⁻¹⁶ Ω m² in the ab plane and 60.0 along c, with a harmonic mean of 48.5.", "The mean plasma frequency is 1.46 eV for the majority spin and 1.65 eV for the minority spin, which add in squares. In these sums the two spins have 0.20 and 0.09 states per eV and atom, with root-mean-square velocities of 3.58 and 6.15 × 10⁵ m/s. With one relaxation time, the current's spin polarisation is 12%, in favour of the minority spin.", "The remaining notes are on the crystal's structure and ground state.", "Its volume ends 5% larger than in the measured structure from which it began, which is beyond the usual error.", "The crystal's relaxation began in space group Fm-3m with 2 atoms in the primitive cell, and didn't keep that symmetry.", "The ground state's moments on uranium are the spins alone, without the orbital moments that spin–orbit coupling brings. The real moments on uranium, and their order, may be quite different, and in many such metals they vanish.", "The magnetic order is undecided, since an order that lay near or below parallel spins in rougher runs has no final run on this structure.", "Spin–orbit coupling takes the ground state's density of states at the Fermi level from 0.29 to 0.56 per eV per atom. So large a change may come from a sharp peak, and is then unreliable."]}, "run_times": {"this_property": ["r²SCAN+rVV10 single point with band energies (2 atoms, 15×15×15 k-mesh, bands at 146 k-points, spin-polarised): 68 s on 4 vCPUs (AMD EPYC).", "r²SCAN+rVV10 single point with band energies, 2 runs (2 atoms, 15×15×15 k-mesh, spin-polarised): 22 s (bands at 320 k-points) and 23 s (bands at 344 k-points) on 16 vCPUs (AMD EPYC).", "BoltzTraP2, band interpolation and Boltzmann transport, 2 runs (2 atoms, 5 bands): 10 s (146 irreducible k-points) and 10 s (344 irreducible k-points) on 4 vCPUs (AMD EPYC).", "Together these used 18 vCPU-minutes."]}}